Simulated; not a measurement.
{"formula": "YPt4Ga6", "space_group": "P-6m2", "property": "optical response and colour of a metal", "method": {"name": "r²SCAN", "program": "dft", "known_error": "In our tests on 21 metals, its reflectance near 633 nm missed the measured one by 4 percentage points in the median, but by 19 to 28 in copper, TiN and AuAl₂, and in an earlier test by 38 in VN."}, "notes": ["The spectrum is that of independent particles, without local fields or spin–orbit coupling. The free electrons' damping isn't calculated, but taken as 0.1 eV. The transitions between bands are smeared by 0.1 eV, and their lifetimes, which would smooth peaks and dips, are left out.", "A reflectance is a flat surface's at normal incidence, and the colour is that of its mirror reflection in daylight. They and ε are means over polarisations. The film is free-standing and has that mean ε, and the sunlight is AM1.5G. The sphere is far smaller than the wavelength, and a value for a range is a mean over photon energy.", "The lowest plasmon is taken as the first energy at which ε₁ rises through zero with an ε₂ under 2, or under 5 if that zero is sharp. The strongest peak of energy loss can lie far higher. Over 8 eV ε₁ often grazes zero, so the plasmon can be many eV wide, and another zero could have counted. Its energy hasn't been tested against measurement."], "structure": {"cell": {"a": 7.423, "c": 3.89}, "sites": [["Y", "1a", 0, 0, 0], ["Pt", "1c", "1/3", "2/3", 0], ["Pt", "3k", 0.8005, 0.1995, 0.5], ["Ga", "3j", 0.5309, 0.4691, 0], ["Ga", "3k", 0.1943, 0.8057, 0.5]], "relaxed_in": "r²SCAN", "starting_structure": "a calculated one from the Alexandria database"}, "values": {"unscreened_plasma_energy_of_free_electrons_eV": 5.09, "least_unscreened_plasma_energy_over_polarisations_eV": 4.52, "polarisation_of_plasmon_and_onset": "along c", "lowest_plasmon_eV": 15.16, "interband_onset_eV": null, "reflectance_percent": {"450 nm": 49, "550 nm": 63, "633 nm": 67, "650 nm": 67}, "permittivity_at_633_nm": {"ε1": -11, "ε2": 20}, "interband_ε2": {"0.5 eV": 68, "0.75 eV": 64, "1 eV": 41, "1.25 eV": 33, "1.5 eV": 31, "2 eV": 19, "3 eV": 11, "5 eV": 8.1}, "plasmonic_quality_−ε1/ε2_at_633_nm": 0.57, "colour_CIELAB": {"L*": 83, "a*": -1, "b*": 13, "C*": 13}, "sunlight_absorbed_by_an_opaque_piece_percent": 34, "daylight_through_a_10_nm_film_percent": 28, "width_of_hyperbolic_range_eV": 0.0, "absorption_of_a_small_sphere_in_water_um2_per_um3": {"400 to 700 nm": 19, "700 to 1350 nm": 3.8}, "mean_interband_ε2_from_800_to_2500_nm": 47}, "ground_state": {"method": "r²SCAN", "program": "dft", "energy_above_hull_meV_per_atom": 14, "magnetic_order": "none"}, "notes_on_the_results": {"notes": ["The free electrons' plasma energy is 5.09 eV (4.5 across c and 6.1 along c). The plasmon is given for light polarised along c, where the crystal conducts best. That polarisation's ε₁ first rises through zero at 3.40 eV, but with an ε₂ of 8.4 that is too damped to count as a plasmon. The lowest zero that is sharp, or has little loss, is the plasmon at 15.16 eV.", "For light polarised along c, the ε₂ of the transitions between bands is already over 1 at 0.3 eV, the lowest energy that is looked at, so no onset is given. A clear window, in which it stays under 1 just above the plasmon, is looked for only where the plasmon lies under 5 eV.", "At 633 nm, depending on the polarisation, it reflects 64% across c and 73% along c, a contrast of 9 points.", "The absorption of a small sphere of it in water has no strong, clear peak between 0.5 and 5 eV, but rises to 61 μm² per μm³ by 5 eV. The sphere's plasmon needs ε₁ near −3.5 and a small ε₂.", "From 4.02 eV to 4.29 eV, ε₁ is negative for one polarisation and positive for another, and that is the widest of several such stretches. But to count as hyperbolic it has to be larger in size than ε₂ in both, and no such range is 0.05 eV wide. Within that stretch it comes nearest at 4.19 eV, where ε is −1.3 + 11i across c and 1.2 + 11i along c."]}, "run_times": {"this_property": ["r²SCAN single point with independent-particle optics (11 atoms, 396 k-points, 164 bands, k·p interpolation between the k-points): 1.7 min on 4 vCPUs (AMD EPYC)."]}}